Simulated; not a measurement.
{"formula": "CaLa2Pt", "space_group": "Cmcm", "property": "relaxed structure and formation energy", "method": {"name": "r²SCAN", "program": "our DFT code", "known_error": "On alloys and other crystals with few anions or none in our tests, it missed measured formation enthalpies by 0.05 eV per atom and volumes by 1.5% on average. Its competing phases and elements may have used any of our builds. Put on one zero, their energies agreed within 0.13 meV per atom in nine of ten, but about one magnetic run in fifty ended in another state."}, "notes": ["DFT took every step of the relaxation. No distortion of lower symmetry was looked for, except any that an order of spins or orbitals brings, so the crystal may be unstable against one.", "The values with spin–orbit coupling rest on a further run, with no atom moved. All the others leave it out. In our tests on six compounds, our DFT code and VASP differed by 0.01 eV per atom on average in the coupling's effect on the formation energy.", "The hull is built from a list of measured and predicted phases of these elements, in the same method. Most of those were relaxed by a learned potential and then loosely by DFT, which in a few left the potential's cell as it was.", "In our tests the cohesive energies of 22 transition metals missed by 0.4 eV per atom on average, and a compound carries its elements' errors in proportion.", "The states at the Fermi level are averaged over about 0.1 eV.", "The formation energy is relative to fcc Ca, double hcp La and fcc Pt.", "Our list of phases has no other structure of this formula, so none was compared."], "structure": {"cell": {"a": 4.156, "b": 12.939, "c": 9.364}, "sites": [["Ca", "4c", 0, 0.071, 0.25], ["La", "8f", 0, 0.3577, 0.0596], ["Pt", "4c", 0, 0.7633, 0.25]], "relaxed_in": "r²SCAN", "before_relaxation": {"source": "a calculated one from the Alexandria database", "space_group": "Cmcm", "cell": {"a": 4.144, "b": 12.81, "c": 9.489}, "sites": [["Ca", "4c", 0, 0.0715, 0.25], ["La", "8f", 0, 0.3582, 0.0594], ["Pt", "4c", 0, 0.7648, 0.25]]}}, "values": {"formation_energy_eV_per_atom": -0.615, "energy_above_hull_meV_per_atom": 81, "cohesive_energy_eV_per_atom": 4.52, "band_gap_eV": 0.0, "states_at_fermi_level_per_eV_per_atom": 0.89, "unenhanced_sommerfeld_coefficient_mJ_per_K2_per_mol_of_atoms": 2.1, "density_g_per_cm3": 6.77, "volume_Å3_per_atom": 31.47, "magnetic_order": "none", "formation_energy_with_spin_orbit_eV_per_atom": -0.604, "band_gap_with_spin_orbit_eV": 0.0, "states_at_fermi_level_with_spin_orbit_per_eV_per_atom": 0.89, "dimensions_of_bonding": 3, "is_polar": false, "nearest_neighbours_Å": {"La–Pt": 3.0, "Ca–Pt": 3.24}, "neighbours": {"Ca": "3 Pt (2 at 3.24 and 1 at 3.98 Å, the nearest two 80° apart), 10 La (4 at 3.68, 4 at 3.89 and 2 at 4.12 Å) and 2 Ca at 4.16 Å", "La": "3 Pt (2 at 3.00 and 1 at 3.29 Å), 4 La (1 at 3.57, 2 at 3.65 and 1 at 3.85 Å) and 4 Ca (2 at 3.68 and 2 at 3.89 Å)", "Pt": "6 La (4 at 3.00 and 2 at 3.29 Å) and 3 Ca (2 at 3.24 and 1 at 3.98 Å)"}, "lowest_mixture_of_other_formulas": [{"formula": "La7Pt3", "space_group": "P6_3mc", "share_of_atoms": 0.682, "formation_energy_eV_per_atom": -0.844, "structure_is_from": "the Materials Project"}, {"formula": "Ca4LaPt2", "space_group": "C2/c", "share_of_atoms": 0.159, "formation_energy_eV_per_atom": -0.759, "structure_is_from": "our own calculations"}, {"formula": "Ca", "share_of_atoms": 0.159}], "energy_above_that_mixture_meV_per_atom": 81, "lower_form_from_a_second_start": {"space_group": "Cmcm", "cell": {"a": 4.036, "b": 12.822, "c": 10.021}, "sites": [["Ca", "4c", 0, 0.0843, 0.25], ["La", "8f", 0, 0.3569, 0.066], ["Pt", "4c", 0, 0.7658, 0.25]]}}, "notes_on_the_results": {"notes": ["Started from a learned potential's guess instead, DFT relaxes the crystal into another form, with space group Cmcm and 32.41 Å³ per atom, which is 7 meV per atom lower, and which the energy above the hull doesn't count. That form is ferromagnetic, with moments of up to 0.10 μB within atomic spheres.", "Neighbours in that form: Ca has 2 Pt at 3.08 Å (82° apart) and 10 La (4 at 3.83, 2 at 3.95 and 4 at 4.00 Å). La has 3 Pt (2 at 2.97 and 1 at 3.54 Å, the nearest two 86° apart), 6 La at 3.65 to 4.04 Å and 5 Ca (2 at 3.83, 1 at 3.95 and 2 at 4.00 Å). Pt has 6 La (4 at 2.97 and 2 at 3.54 Å) and 2 Ca at 3.08 Å.", "The other values and the later notes are of the crystal, and not of that form.", "No lower state came from starting with parallel or opposed spins."]}, "run_times": {"relaxation_and_ground_state": ["The learned potential PET-MAD, first guess at the structure, which DFT may not use (8 atoms): 19 s on 4 vCPUs (AMD EPYC).", "Our DFT code, r²SCAN single point, 15 runs (8 atoms): from 15 s (144 k-points, light settings) to 99 s (144 k-points, spin-polarised, light settings) on 4 vCPUs (AMD EPYC), summing to 12 min.", "Our DFT code, r²SCAN single point, 7 runs (spin-polarised): from 9 s (8 atoms, 144 k-points, light settings) to 35 s (16 atoms, 72 k-points, light settings) on 16 vCPUs (AMD EPYC), summing to 2.8 min.", "Our DFT code, r²SCAN relaxation, 4 runs (8 atoms, 162 k-points): from 5 s (2 steps) to 50 s (spin-polarised, 7 steps) on 16 vCPUs (AMD EPYC), summing to 82 s.", "Our DFT code, r²SCAN relaxation (8 atoms, 81 k-points, 3 steps): 18 s on 4 vCPUs (AMD EPYC).", "Our DFT code, r²SCAN single point with band energies (8 atoms, 240 k-points, bands at 168 k-points): 12 s on 16 vCPUs (AMD EPYC).", "Our DFT code, r²SCAN single point with density of states (8 atoms, 96 k-points, 768-point k-mesh for the density of states): 12 s on 16 vCPUs (AMD EPYC).", "Our DFT code, r²SCAN+SOC single point with density of states (8 atoms, 96 k-points, 768-point k-mesh for the density of states): 57 s on 16 vCPUs (AMD EPYC).", "Together these used 2.3 vCPU-hours."]}}